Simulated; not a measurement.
{"formula": "EuCd2Sb2", "space_group": "P-3m1", "property": "Bader charges", "method": {"name": "r²SCAN+rVV10, with Bader's analysis of the density", "program": "our DFT code", "known_error": "In our tests on over 100 crystals, our DFT code's and VASP's mean charges of an element differed by 0.01 e in the median, and by about 0.3 e at most, in perchlorates, where our DFT code's match a calculation with all the electrons."}, "notes": ["A Bader charge is not an oxidation state: in a salt it's usually smaller, and in an alloy it also counts how the atoms share the space.", "Our own script averages the atoms' charges, and gives any maximum of the density on a bond between two like atoms of a non-metal or metalloid to those atoms.", "Electrons between the atoms, as in an electride, count as an atom's unless the density has a maximum there.", "The values leave out spin–orbit coupling.", "The remaining notes are on the crystal's structure and ground state.", "r²SCAN can make the volume of a compound of divalent Eu 5% too small."], "caution": "The crystal's structure or ground state is in some doubt; see the notes after the results.", "values": {"mean_charges_e": {"Eu": 1.34, "Cd": 0.34, "Sb": -1.01}, "mean_basin_volumes_Å3": {"Eu": 22.2, "Cd": 23.9, "Sb": 38.2}}, "structure": {"cell": {"a": 4.712, "c": 7.613}, "sites": [["Eu", "1a", 0, 0, 0], ["Cd", "2d", "1/3", "2/3", 0.3659], ["Sb", "2d", "1/3", "2/3", 0.756]], "relaxed_in": "r²SCAN+rVV10", "starting_structure": "a calculated one from the Materials Project"}, "ground_state": {"method": "r²SCAN+rVV10", "program": "our DFT code", "energy_above_hull_meV_per_atom": 0, "magnetic_order": "ferromagnetic", "kind_of_order_is_decided_in_this_method": false}, "notes_on_the_results": {"notes": ["The remaining notes are on the crystal's structure and ground state.", "The magnetic order is undecided, since the lowest states are too close to rank with confidence.", "r²SCAN puts europium's filled 4f states too high, which often closes a gap, and then makes its magnetic order unreliable. In that functional the crystal's electrons nearly fill whole bands, so the real one may well be a semiconductor.", "Spin–orbit coupling takes the ground state's density of states at the Fermi level from 0.07 to 0.10 per eV per atom.", "r²SCAN+rVV10 can choose the wrong magnetic order in a metal."]}, "run_times": {"this_property": ["Our DFT code, r²SCAN+rVV10 single point with Bader charges (5 atoms, 864 k-points, spin-polarised): 27 s on 16 vCPUs (AMD EPYC)."]}}